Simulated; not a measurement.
{"formula": "MoNi14Ga", "space_group": "P4/mmm", "property": "magnetic ground state among collinear orders", "method": {"name": "r²SCAN", "program": "dft", "known_error": "On metals of V to Ni other than oxides and halides in our tests, it told rightly whether a magnet has a net moment or is an antiferromagnet in 82 of 96, made strong magnets' net moments 14% too large on average, and gave moments to 13 of 22 that have no magnetic order. Its competing phases and elements may have used any of our builds. Put on one zero, their energies agreed within 0.13 meV per atom in nine of ten, but about one magnetic run in fifty ended in another state."}, "notes": ["The moments are spins alone, and a site's is that within a sphere whose radius is about 0.4 of its atom's shortest bond.", "A label such as Ni1 counts that element's sites, in the structure's order.", "Moments that are too large can reverse the polarisation's sign, as they do in iron.", "In our tests r²SCAN made most magnetic metals' net moments too large, a few by over half. A weak moment can be several times too large, and even a large one may not be real."], "caution": "Some of these results are doubtful; see the notes after them.", "structure": {"cell": {"a": 4.991, "c": 7.019}, "sites": [["Mo", "1a", 0, 0, 0], ["Ni", "1b", 0, 0, 0.5], ["Ni", "1d", 0.5, 0.5, 0.5], ["Ni", "2e", 0, 0.5, 0.5], ["Ni", "2f", 0, 0.5, 0], ["Ni", "8r", 0.2503, 0.2503, 0.2552], ["Ga", "1c", 0.5, 0.5, 0]], "relaxed_in": "r²SCAN", "starting_structure": "a calculated one from the Alexandria database"}, "values": {"magnetic_order": "ferromagnetic", "kind_of_order_is_decided_in_this_method": false, "net_moment_μB_per_formula_unit": 6.23, "magnetisation_T": 0.42, "site_moments_μB": {"Mo": -0.06, "Ni1": 0.98, "Ni2": 0.74, "Ni3": 0.72, "Ni4": 0.11, "Ni5": 0.45}, "spin_polarisation_at_fermi_level_percent": -70, "list_of_orders": [{"order": "parallel spins", "energy_meV_per_magnetic_atom": -4.6}, {"order": "spins opposed in none of the Ni2–Ni5 pairs at 2.46 Å, none of the Ni1–Ni3 pairs at 2.50 Å and all of the Ni5–Ni5 pairs at 3.58 Å", "energy_meV_per_magnetic_atom": 4.0}, {"order": "spins opposed in half of the Ni2–Ni5 pairs at 2.46 Å, half of the Ni1–Ni3 pairs at 2.50 Å and none of the Ni5–Ni5 pairs at 3.58 Å (0.2 to 0.9 μB on only 2/3 of the Ni)", "energy_meV_per_magnetic_atom": 104}, {"order": "spins opposed in all of the Ni2–Ni5 pairs at 2.46 Å, none of the Ni1–Ni3 pairs at 2.50 Å and all of the Ni5–Ni5 pairs at 3.58 Å (0.2 μB on only 1/4 of the Ni)", "energy_meV_per_magnetic_atom": 130}]}, "ground_state": {"method": "r²SCAN", "program": "dft", "energy_above_hull_meV_per_atom": 39}, "notes_on_the_results": {"notes": ["By their coarse meshes of k-points, the list's energies can be several meV off.", "The polarisation is averaged over about 0.1 eV, and is negative since it favours the minority spin.", "The magnetic order is undecided, since the lowest states are too close to rank with confidence. One of them has opposed spins and no net moment, and the values are for another.", "This is the lowest state found from 57 collinear starts. The list's distances and energies, per magnetic atom, are from rougher runs with fewer k-points, on the structure relaxed from parallel spins. With the two compared states relaxed and with the full k-points, the best other state lies 3.0 meV per magnetic atom higher. The list leaves out further states, from +112 up. The atoms that count as magnetic here are 2/7 of the Ni."]}}